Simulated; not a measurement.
{"formula": "BaSr3Mg2", "space_group": "P4/mmm", "property": "electric field gradients and quadrupole couplings", "method": {"name": "r²SCAN", "program": "dft", "known_error": "In our tests on 74 crystals, 83 quadrupole couplings of various elements lay typically 10% from the measured ones, and within 25% four times in five, though small ones can be far off."}, "notes": ["The gradients are for atoms at rest. Vzz is the tensor's principal value of largest size. A coupling is the size of eQVzz/h, for the isotope's tabulated quadrupole moment Q (Stone, IAEA, INDC(NDS)-0833, 2021). A site's number counts its element's sites in the structure's order."], "caution": "Some of these results are doubtful; see the notes after them.", "values": {"sites": {"Ba": {"Vzz_1e21_V_per_m2": -5.2, "asymmetry": 0.0, "isotope": "137Ba", "quadrupole_coupling_size_MHz": 29.7, "highest_NQR_line_MHz": 14.8}, "Sr1": {"Vzz_1e21_V_per_m2": 0.31, "asymmetry": 0.0, "isotope": "87Sr", "quadrupole_coupling_size_MHz": 2.29, "highest_NQR_line_MHz": 0.381}, "Sr2": {"Vzz_1e21_V_per_m2": 0.1, "asymmetry": 0.0, "isotope": "87Sr", "quadrupole_coupling_size_MHz": 0.727, "highest_NQR_line_MHz": 0.121}, "Mg": {"Vzz_1e21_V_per_m2": 0.22, "asymmetry": 0.0, "Vzz_axis": "along c", "isotope": "25Mg", "quadrupole_coupling_size_MHz": 1.06, "highest_NQR_line_MHz": 0.319}}}, "structure": {"cell": {"a": 4.233, "c": 15.081}, "sites": [["Ba", "1a", 0, 0, 0], ["Sr", "1d", 0.5, 0.5, 0.5], ["Sr", "2h", 0.5, 0.5, 0.2252], ["Mg", "2g", 0, 0, 0.3622]], "relaxed_in": "r²SCAN", "starting_structure": "a calculated one from the Alexandria database"}, "ground_state": {"method": "r²SCAN", "program": "dft", "energy_above_hull_meV_per_atom": 43, "magnetic_order": "none"}, "notes_on_the_results": {"notes": ["At Ba, Sr1 and Sr2, a coarser mesh of k-points may change the gradient by up to a quarter, or by 0.04 × 10²¹ V/m² where it is small.", "The remaining notes are on the crystal's structure and ground state.", "Another structure of this formula, one from OQMD in space group P4mm, lies 12 meV per atom below the crystal."]}, "run_times": {"this_property": ["r²SCAN single point with electric field gradients (6 atoms, 1,536 k-points): 9 s on 16 vCPUs (AMD EPYC).", "r²SCAN single point with electric field gradients (6 atoms, 726 k-points): 14 s on 4 vCPUs (AMD EPYC).", "Together these used 3.3 vCPU-minutes."]}}